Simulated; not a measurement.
{"formula": "Sc5Fe", "space_group": "C2/m", "property": "relaxed structure and formation energy", "method": {"name": "r²SCAN", "program": "dft", "known_error": "On magnetic metals in our tests, it missed measured formation enthalpies by 0.08 eV per atom and volumes by 2% on average. Its competing phases and elements may have used any of our builds. Put on one zero, their energies agreed within 0.13 meV per atom in nine of ten, but about one magnetic run in fifty ended in another state."}, "notes": ["A learned potential took the relaxation's first steps, and DFT finished it. No distortion of lower symmetry was looked for, except any that an order of spins or orbitals brings, so the crystal may be unstable against one.", "The hull is built from a list of measured and predicted phases of these elements, in the same method. Most of those were relaxed by a learned potential and then loosely by DFT, which in a few left the potential's cell as it was.", "In our tests the cohesive energies of 22 transition metals missed by 0.4 eV per atom on average, and a compound carries its elements' errors in proportion.", "The states at the Fermi level are averaged over about 0.1 eV.", "A label such as Sc1 counts that element's sites, in the structure's order.", "The formation energy is relative to hcp Sc (ferromagnetic in r²SCAN, unlike the real metal; the moments lower that metal by about 40 meV per Sc atom) and ferromagnetic bcc Fe.", "Our list of phases has no other structure of this formula, so none was compared.", "r²SCAN puts the magnetic metals Cr, Fe and Co too low in energy beside many of their compounds, so one that has been made can seem unstable, most of all where that element is among its competing phases. In our tests, the formation energies of CoSb, Co₂P, Zr₂Co, HfCo₂, FeGe, FeSi and Cr₃Si lay about 0.1 to 0.2 eV per atom above measured ones, but those of Pt's alloys with Cr or Fe (CrPt₃, FePt, FePt₃ and Fe₃Pt) lay about as far below.", "r²SCAN can give a metal moments that are too large, or that the real one lacks, and can choose the wrong order."], "structure": {"cell": {"a": 11.121, "b": 3.298, "c": 7.665, "beta": 111.2}, "sites": [["Sc", "2a", 0, 0, 0], ["Sc", "4i", 0.3364, 0, 0.2151], ["Sc", "4i", 0.3687, 0, 0.633], ["Fe", "2c", 0, 0, 0.5]], "relaxed_in": "r²SCAN", "before_relaxation": {"source": "a calculated one from the Alexandria database", "space_group": "C2/m", "cell": {"a": 11.124, "b": 3.248, "c": 7.692, "beta": 111.91}, "sites": [["Sc", "2a", 0, 0, 0], ["Sc", "4i", 0.3362, 0, 0.2171], ["Sc", "4i", 0.3682, 0, 0.6303], ["Fe", "2c", 0, 0, 0.5]]}}, "values": {"formation_energy_eV_per_atom": 0.051, "energy_above_hull_meV_per_atom": 92, "cohesive_energy_eV_per_atom": 4.08, "band_gap_eV": 0.0, "states_at_fermi_level_per_eV_per_atom": 0.6, "unenhanced_sommerfeld_coefficient_mJ_per_K2_per_mol_of_atoms": 1.42, "density_g_per_cm3": 3.56, "volume_Å3_per_atom": 21.84, "magnetic_order": "antiferromagnetic", "kind_of_order_is_decided_in_this_method": true, "net_moment_μB_per_formula_unit": 0.0, "dimensions_of_bonding": 3, "is_polar": false, "nearest_neighbours_Å": {"Sc–Fe": 2.64, "Sc–Sc": 3.06}, "neighbours": {"Sc1": "12 Sc (4 at 3.13, 6 at 3.30 and 2 at 3.50 Å)", "Sc2": "2 Fe at 2.81 Å and 11 Sc at 3.06 to 3.56 Å", "Sc3": "2 Fe at 2.64 Å (77° apart) and 10 Sc at 3.06 to 3.35 Å [anticuboctahedron]", "Fe": "8 Sc (4 at 2.64 and 4 at 2.81 Å) [cube]"}, "shortest_distances_of_other_pairs_Å": {"Fe–Fe": 3.3}, "lowest_mixture_of_other_formulas": [{"formula": "Sc", "share_of_atoms": 0.75}, {"formula": "ScFe2", "space_group": "Fd-3m", "share_of_atoms": 0.25, "formation_energy_eV_per_atom": -0.164, "structure_is_from": "the Materials Project"}], "energy_above_that_mixture_meV_per_atom": 92}, "notes_on_the_results": {"notes": ["The relaxed crystal is itself among the listed phases, one from Alexandria."]}, "run_times": {"relaxation_and_ground_state": ["The learned potential PET-OMat, first guess at the structure, which DFT may not use (6 atoms): 8 s on 4 vCPUs (AMD EPYC).", "r²SCAN single point (6 atoms, 81 k-points, spin-polarised): 22 s on 4 vCPUs (AMD EPYC).", "r²SCAN relaxation, 5 runs (spin-polarised): from 16 s (6 atoms, 288 k-points, 5 steps) to 53 s (12 atoms, 140 k-points, 10 steps) on 16 vCPUs, summing to 2.5 min.", "r²SCAN single point, 7 runs (6 atoms, light settings): from 13 s (288 k-points) to 32 s (288 k-points, spin-polarised) on 4 vCPUs, summing to 2.3 min.", "r²SCAN single point, 17 runs (spin-polarised): from 6 s (6 atoms, 384 k-points, light settings) to 2.8 min (24 atoms, 72 k-points, light settings) on 16 vCPUs, summing to 13 min.", "r²SCAN single point with band energies (12 atoms, 400 k-points, bands at 236 k-points, spin-polarised): 57 s on 16 vCPUs (AMD EPYC).", "Together these used 4.6 vCPU-hours."]}}